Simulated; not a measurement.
{"formula": "DyCo(CN)6·4H2O", "space_group": "Cmcm", "property": "electronic permittivity and Born charges", "method": {"name": "HSE06 perturbation theory, with the ions held, on the structure from r²SCAN+rVV10", "program": "our DFT code", "known_error": "In our tests of HSE06 on 19 crystals without moments, the electronic permittivity was typically 2% from the measured one, and at worst 35% too low, but no tested crystal was molecular or hydrogen-bonded or had 4f in the core."}, "notes": ["The indices and the reflectance, at normal incidence, hold well below the gap and above the vibrations, and the polarisability is by Clausius and Mossotti's relation. A single permittivity is a mean over directions, and the single index and the reflectance follow from the mean electronic permittivity. The principal indices are listed lowest first, and the birefringence is their spread.", "Tensors have x along a and y in the plane of a and b, and a Born tensor is that of the atom at its site's listed position, with a row for each direction of the field. An element's sites are numbered in the structure's order.", "The structure's stability wasn't tested in HSE06.", "The remaining notes are on the crystal's structure and ground state.", "Dy is calculated as trivalent, with its 4f electrons held in the core, so their moment and levels are left out. Its PAW file is pslibrary's, regenerated with an added f projector that was set by agreement with VASP.", "The gap in r²SCAN+rVV10 is usually too narrow, but the 4f levels that are left out, above all Pr's and Tb's, can really lie inside a wide gap, and make the real one narrower still.", "r²SCAN puts the magnetic metals Cr, Fe and Co too low in energy beside many of their compounds, so this crystal's energy above the hull may be too high."], "structure": {"cell": {"a": 7.26, "b": 12.423, "c": 13.37}, "sites": [["Dy", "4c", 0, 0.3237, 0.25], ["Co", "4a", 0, 0, 0], ["C", "8f", 0, 0.1366, 0.0564], ["C", "16h", 0.1827, 0.0443, 0.5887], ["O", "8f", 0, 0.345, 0.6014], ["O", "8g", 0.2456, 0.7114, 0.25], ["N", "8f", 0, 0.222, 0.0917], ["N", "16h", 0.2009, 0.4263, 0.1414], ["H", "8f", 0, 0.3143, 0.5344], ["H", "8f", 0, 0.4224, 0.5934], ["H", "16h", 0.1716, 0.306, 0.691]], "relaxed_in": "r²SCAN+rVV10", "starting_structure": "a measured one from the Crystallography Open Database"}, "values": {"electronic_permittivity": 2.6, "refractive_index": 1.61, "principal_refractive_indices": [1.608, 1.611, 1.621], "birefringence": 0.013, "reflectance_below_the_gap": 0.055, "electronic_polarisability_Å3_per_formula_unit": 25.1, "electronic_permittivity_tensor": [[2.63, 0, 0], [0, 2.59, 0], [0, 0, 2.58]], "born_charges_e": [{"site": "Dy", "mean": 4.29, "tensor": [[4.33, 0, 0], [0, 4.0, 0], [0, 0, 4.55]]}, {"site": "Co", "mean": -0.8, "tensor": [[-0.79, 0, 0], [0, -0.84, 0.03], [0, -0.06, -0.76]]}, {"site": "C1", "mean": 0.58, "tensor": [[0.34, 0, 0], [0, 1.03, 0.27], [0, 0.28, 0.39]]}, {"site": "C2", "mean": 0.53, "tensor": [[0.7, 0.16, 0.33], [0.15, 0.34, 0.11], [0.32, 0.11, 0.53]]}, {"site": "O1", "mean": -0.97, "tensor": [[-1.07, 0, 0], [0, -0.86, -0.12], [0, -0.01, -0.98]]}, {"site": "O2", "mean": -1.18, "tensor": [[-1.27, -0.28, 0], [-0.24, -0.98, 0], [0, 0, -1.28]]}, {"site": "N1", "mean": -1.14, "tensor": [[-0.54, 0, 0], [0, -1.75, -0.57], [0, -0.48, -1.13]]}, {"site": "N2", "mean": -1.11, "tensor": [[-1.41, -0.4, 0.65], [-0.4, -0.81, 0.36], [0.66, 0.38, -1.13]]}, {"site": "H1", "mean": 0.5, "tensor": [[0.36, 0, 0], [0, 0.61, 0.39], [0, 0.27, 0.53]]}, {"site": "H2", "mean": 0.45, "tensor": [[0.6, 0, 0], [0, 0.52, 0.05], [0, -0.01, 0.23]]}, {"site": "H3", "mean": 0.59, "tensor": [[0.6, -0.06, 0.38], [-0.04, 0.39, -0.2], [0.27, -0.14, 0.77]]}]}, "ground_state": {"method": "r²SCAN+rVV10", "program": "our DFT code", "energy_above_hull_meV_per_atom": 204, "magnetic_order_without_4f_moments": "none"}, "run_times": {"this_property": ["Our DFT code, HSE06 single point (52 atoms, 4 k-points): 93 s on 16 vCPUs (Intel Xeon).", "Our DFT code, HSE06 DFPT permittivity and Born charges with their ground state (52 atoms, 4 k-points): 11 min on 16 vCPUs (Intel Xeon).", "Together these used 3.4 vCPU-hours."]}}